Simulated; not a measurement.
{"formula": "La6In5Bi", "space_group": "Immm", "property": "plasma frequency and Fermi velocity", "method": {"name": "r²SCAN", "program": "The DFT code and BoltzTraP2 26.3.1", "known_error": "In our tests on 28 metals, its plasma frequencies missed the measured ones by 13% in the median and were mostly too high, most of all in the magnets Fe and FeSn, at 1.7 and 2.6 times the measured."}, "notes": ["BoltzTraP2 interpolated the bands from 1874 irreducible k-points. The sums over the Fermi surface are at 300 K, without spin–orbit coupling. The plasma frequency is Drude's, unscreened. All electrons are taken to have one mean free path λ, which isn't calculated. Correlations that make electrons heavier are left out."], "values": {"plasma_frequency_eV": 3.19, "rms_fermi_velocity_1e5_m_per_s": 4.16, "resistivity_times_mean_free_path_1e-16_ohm_m2": 22.2, "lowest_plasma_frequency_eV": 2.84, "highest_plasma_frequency_eV": 3.44, "resistivity_times_mean_free_path_along_best_axis_1e-16_ohm_m2": 20.0, "resistivity_times_mean_free_path_along_worst_axis_1e-16_ohm_m2": 24.5}, "structure": {"cell": {"a": 5.24, "b": 8.993, "c": 15.772}, "sites": [["La", "4g", 0, 0.2498, 0], ["La", "8l", 0, 0.2488, 0.3348], ["In", "2b", 0, 0.5, 0.5], ["In", "4i", 0, 0, 0.167], ["In", "4j", 0.5, 0, 0.3225], ["Bi", "2c", 0.5, 0.5, 0]], "relaxed_in": "r²SCAN", "starting_structure": "a calculated one from the Alexandria database"}, "ground_state": {"method": "r²SCAN", "program": "dft", "energy_above_hull_meV_per_atom": 81, "magnetic_order": "none"}, "notes_on_the_results": {"notes": ["The plasma frequency is 3.44 eV along a, 3.25 along c and 2.84 along b, with a root mean square of 3.19. On their own k-mesh, these sums have 0.70 states per eV and atom at the Fermi level.", "The resistivity times λ is 20.0 × 10⁻¹⁶ Ω m² along a, 22.5 along c and 24.5 along b, with a harmonic mean of 22.2."]}, "run_times": {"this_property": ["r²SCAN single point with band energies, 10 runs (12 atoms, 135 k-points): from 15 s (bands at 50 k-points) to 79 s (bands at 937 k-points) on 16 vCPUs (AMD EPYC), summing to 7.2 min.", "BoltzTraP2, band interpolation and Boltzmann transport, 5 runs (12 atoms): from 3 s (9 bands, 50 irreducible k-points) to 22 s (11 bands, 1,874 irreducible k-points) on 4 vCPUs (AMD EPYC), summing to 37 s.", "Together these used 2.0 vCPU-hours."]}}